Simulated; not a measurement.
{"film": "amorphous In–Ga–Zn oxide (In:Ga:Zn = 3:1:2)", "defect": "one H in an oxygen vacancy", "method": "Plane-wave PAW DFT in VASP 6.6.1, with the potentials In_d, Ga_d_GW, Zn, O and H, at 450 eV, in a periodic amorphous cell of about 72 metal atoms, made self-consistent at the one k-point (¼, ¼, ¼). Each run begins with a rough one in PBEsol, which in a charged cell gives a BRMIX warning, as it starts from neutral atoms. Every run is a single point at a structure that r²SCAN relaxed in our DFT code, in a cell that a learned potential had quenched. A defect's structure is a minimum from a search about one site. It needn't be the lowest there, nor its charge the stable one. The cell has one defect for about 100 O, and a uniform background cancels any charge. Its O are matched to the perfect film's by the least movement, which also names any vacant site, and a distance from the defect is from the nearest of that site and its H. r²SCAN and LAK are meta-GGAs, and HSE06 is a screened hybrid. A shift is a core electron's binding energy, as XPS sees it, less its element's mean in the perfect cell. An initial-state shift has no hole, and is that of the depth of r²SCAN's 1s level, for the metals too. A shift with the hole comes from the cost in total energy of taking an electron from one atom's O 1s, In 3d, Ga 2p or Zn 2p shell and out of the cell, while the valence electrons relax, without spin, and the atoms and the other core electrons are held. That cost less the 1s level's depth is set against its mean over eight O, or two atoms of that metal, drawn at random from the perfect cell, and the difference is added to the initial-state shift. A defect's cell is aligned with the perfect one on the levels of the half of the atoms that lie furthest from the defect. The atoms described are any hydroxyl's O, the nearest metal to any H on metal and, where electrons are trapped, the nearby metal or pair of metals whose spheres gain most s electrons in r²SCAN. Beside an H, those must also match the metals that hold the electrons in our DFT code. If that leaves no O or no metal, the most changed one is added, which is that within 4 Å whose 1s level the defect moves most, up or down. In, Ga and Zn count as bonded to O within 2.65, 2.35 and 2.5 Å, and to H within 2.45, 2.2 and 2.25, and H to O within 1.3.", "film's_making": "The film is modelled by 7 cubic, periodic and stoichiometric cells of 168 atoms, with no surface and no hydrogen of their own. A learned potential cooled each from a melt, at 10 K/ps from 1,900 to 700 K, at no pressure. 1 more of this film's cells was dropped for beginning to crystallise. r²SCAN relaxed the cells to zero pressure, though a cube keeps a shear stress of about 1 GPa, and aged them: it put a vacancy (neutral, and +2) or a proton at each O, or a hydride beside each metal atom, relaxed, undid that and relaxed again, and kept any form that was over 0.04 eV lower with no O–O or metal–metal bond. A wider search can still find lower ones. A sputtered or ALD film isn't made so, and its structure may differ.", "known_errors": "An initial-state shift can have the wrong sign beside a defect: in our first 450 or so defects, r²SCAN's hole added 0.4 to 1.0 eV at a hydroxyl, and took 0.3 to 1.0 eV from a metal with trapped electrons, 0.2 ± 0.1 from a hydride's metal and 0.1 ± 0.2 from an O beside a vacancy. Beside a charged defect that was alone, with no free carriers, the shifts would be roughly 0.2 eV higher for each positive charge and lower for each negative one, which can be 100% of them, and that isn't added. The few drawn atoms leave the zero of the shifts with a hole unsure by about 0.04 eV, or 8% of a shift of 0.5 eV. In five defects' cells, a cutoff of 600 eV or four k-points moved r²SCAN's shifts by at most 0.01 eV, or 2% of their mean size. Between gases, such shifts were within about 5% of those of PySCF with all electrons, though each metal had only two or three gases. No larger cell was tried, and no second code has repeated a film.", "lab_check": "Against hydroxyls' measured O 1s shifts in eight crystalline hydroxides and oxyhydroxides, r²SCAN's were 14% (0.16 eV) off on average, mostly too small, which passes our bar of 25%. LAK's and HSE06's were 12% off. In amorphous InGaZnO₄, ZnGa₂O₄ and ZnAl₂O₄, seven separations of O 1s from a metal's line, less the same in that metal's own oxide, were 92% (0.23 eV) off in r²SCAN, which misses that bar, though the sources themselves scatter by 0.1 to 0.3 eV. The shifts of metal–metal bonds in GaSe and InSe had the right sign and were 33% too small, but are too few for a test. No shift at a vacancy or a hydride was checked.", "series": "XPS shifts: single H atoms in oxygen vacancies in amorphous In–Ga–Zn oxide (In:Ga:Zn = 3:1:2)", "cell": {"name": "cell 4, site 139", "atoms_with_no_defect": "In36 Ga12 Zn24 O96", "side_Å": 12.93, "film's_density_g/cm³": 6.19}, "charge": "+1", "hydrogen_is": "H on metal", "metals_about_the_vacant_site_in_the_perfect_film": "InGaZn2", "atoms_within_4_Å_of_the_defect_or_described_below,_by_their_numbers_in_this_cell,_xyz_in_Å": "the vacant site: -0.24 0.22 -0.05; H 167: 0.00 0.00 0.00; Ga 42: 1.20 0.75 -0.71; In 32: 0.46 -0.57 1.89; O 140: -0.10 -2.33 1.02; O 158: 0.53 1.84 -2.06; O 101: 1.67 2.22 0.37; O 99: -0.22 1.25 2.59; O 118: -0.11 -1.39 -2.54; Zn 56: 0.09 2.74 1.34; O 117: 2.53 -0.30 -1.38; O 105: -2.93 0.54 1.14; Zn 64: -3.09 -0.36 -0.63; Zn 62: -1.39 2.37 -1.76; O 102: -2.36 0.62 -2.19; O 113: 2.45 0.17 1.84; O 81: -1.33 3.12 0.01; Zn 60: -0.71 0.20 -3.45; O 165: -2.83 -2.23 -0.84; Zn 59: -2.12 1.16 2.94; Zn 52: -3.16 2.44 0.55; Zn 71: -1.59 -2.74 -2.27; In 6: -1.88 -3.32 0.77; Ga 39: 2.90 1.95 1.75", "about_this_form": ["The film doesn't go back once this defect is undone, so its changes include a lasting rearrangement."], "atoms": [{"line": "O 1s of atom 158", "is": "the most changed O within 4 Å", "neighbours_(and_how_many_O_each_metal_has)": "Ga at 1.85 Å (3 O), Ga at 1.93 Å (4 O), Zn at 2.02 Å (4 O), Zn at 2.49 Å (5 O)", "from_the_defect_Å": 2.69, "in_the_perfect_film": "Ga at 1.87 Å (4 O), Ga at 1.97 Å (5 O), Zn at 2.00 Å (4 O), In at 2.63 Å (6 O)", "moved_from_there_Å": 0.25, "initial-state_shift_in_r²SCAN_eV": 0.33, "of_which_the_change_from_the_perfect_film_eV": 0.5, "shift_with_the_hole_eV": {"r²SCAN": 0.46, "LAK": 0.45, "HSE06": 0.47}}, {"line": "Ga 2p of atom 42", "is": "the nearest metal to an H on metal", "neighbours": "O at 1.82, 1.85 and 1.88 Å; H at 1.59 Å; nearest metal Ga at 2.93 Å", "from_the_defect_Å": 1.59, "in_the_perfect_film": "O at 1.84, 1.85, 1.87 and 1.88 Å; nearest metal Zn at 2.92 Å", "moved_from_there_Å": 0.76, "initial-state_shift_in_r²SCAN_eV": 0.43, "of_which_the_change_from_the_perfect_film_eV": 0.38, "shift_with_the_hole_eV": {"r²SCAN": 0.3, "LAK": 0.28, "HSE06": 0.31}}], "other_atoms_within_4_Å": {"columns": "the atom (and its neighbours), its distance from the defect in Å, its initial-state shift in r²SCAN, and the change in that from the perfect film, in eV", "rows": ["In 32 (4 O and 1 H, was 5 O) 2.03 0.44 0.29", "O 140 (In2Zn, was In3Zn) 2.55 -0.18 -0.14", "O 101 (Ga2Zn) 2.80 0.07 0.15", "O 99 (InZn3) 2.84 0.56 0.26", "O 118 (GaZn2, was Ga2Zn) 2.90 -0.01 -0.05", "Zn 56 (4 O) 2.90 0.23 0.08", "O 117 (In2Ga) 2.90 0.34 0.14", "O 105 (InZn3) 2.96 0.35 0.23", "Zn 64 (4 O) 2.97 0.10 0.30", "Zn 62 (4 O) 2.98 0.11 0.18", "O 102 (InZn3) 3.04 0.35 0.18", "O 113 (In2Ga) 3.07 -0.11 0.18", "O 81 (GaZn3) 3.10 0.31 -0.08", "Zn 60 (5 O, was 4 O) 3.43 0.21 0.20", "O 165 (InZn2) 3.65 -0.49 -0.03", "Zn 59 (4 O) 3.66 0.28 0.20", "Zn 52 (4 O) 3.71 0.35 0.05", "Zn 71 (4 O) 3.89 -0.10 -0.47", "In 6 (5 O, was 6 O) 3.90 -0.03 0.04", "Ga 39 (4 O) 3.91 -0.23 0.10"]}, "initial-state_shifts_in_r²SCAN_of_the_cell's_95_O": {"mean_change_from_the_perfect_film_of_the_11_within_4_Å_eV": 0.12, "greatest_eV": {"here": 0.84, "at_the_same_sites_in_the_perfect_film": 1.11}, "number_over_+0.8_eV": {"here": 1, "at_the_same_sites_in_the_perfect_film": 3}}, "rough_addition_to_the_shifts_beside_the_defect_if_it_were_alone,_with_no_background_or_free_carriers,_as_a_point_charge_in_the_film's_calculated_static_permittivity_eV": 0.18, "mean_seconds_for_one_hole_on_16_vCPUs,_with_the_last_two_starting_from_r²SCAN's_orbitals": {"the start in PBEsol": 277, "r²SCAN": 440, "LAK": 561, "HSE06": 2985}, "run_times": ["r²SCAN ground state, with core levels and field gradients, in VASP, 2 runs (168 atoms): 1,009 to 1,013 s each on 16 vCPUs (AMD EPYC, Intel Xeon).", "single points with a core hole in r²SCAN, then LAK, then HSE06, in VASP, 2 runs (168 atoms): 3,784 to 4,747 s each on 16 vCPUs (AMD EPYC, Intel Xeon).", "LAK ground state, with core levels and field gradients, in VASP (168 atoms): 884 s on 16 vCPUs (Intel Xeon).", "HSE06 ground state, with core levels and field gradients, in VASP (168 atoms): 4,106 s on 16 vCPUs (AMD EPYC)."]}